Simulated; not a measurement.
{"formula": "KGaSnSe4", "space_group": "I222", "property": "the gap and the moments in a hybrid functional", "method": {"name": "a hybrid functional, starting from the crystal as relaxed in r²SCAN+rVV10", "program": "dft", "settings": {"hybrid": "r2SCANh"}, "run_in": "r²SCANh", "as_run": ["The DFT code calculated the crystal as relaxed in r²SCAN+rVV10, with no atom moved, in r²SCANh, which has 10% exact exchange at every range, with the rest of exchange and correlation from r²SCAN."], "in_general": "Bands and any moments are made self-consistent in the hybrid from the ground state's magnetic order, with atoms held and without spin–orbit coupling. The less a crystal screens, the more exact exchange it needs. In our tests against 125 nonmagnetic solids' measured gaps, HSE06 was mostly nearer where PBE0 gave under 5 eV, which averaged 0.5 too wide. PBE0 was nearer above. Beyond 6.5 eV both fell short. The DFT code gives the levels and the moments, and our own scripts find the band edges among them.", "caveats": ["The real crystal is tetragonal, of the TlSe type, with Ga and Sn mixed on one site and half its K sites empty. This is an ordered model of it, in I222."]}, "notes": ["The DFT code calculated the crystal as relaxed in r²SCAN+rVV10, with no atom moved, in r²SCANh, which has 10% exact exchange at every range, with the rest of exchange and correlation from r²SCAN."], "structure": {"cell": {"a": 6.434, "b": 8.118, "c": 8.126}, "sites": [["K", "2a", 0, 0, 0], ["Ga", "2c", 0, 0, 0.5], ["Sn", "2d", 0, 0.5, 0], ["Se", "8k", 0.2368, 0.1676, 0.662]], "relaxed_in": "r²SCAN+rVV10", "starting_structure": "a guess, made by ordering the partly filled sites of an entry of the Crystallography Open Database"}, "values": {"band_gap_by_r²SCANh_in_eV": 2.61}, "notes_on_the_results": {"notes": ["Band gap (r²SCANh): 2.61 eV, direct, at the zone-boundary point k = (0, 0, 1). r²SCAN+rVV10's own gap is 1.98 eV, and direct. Here k is in the reciprocal axes of the conventional cell."]}, "run_times": {"this_calculation": ["r²SCANh single point with band energies (7 atoms, 45 k-points, bands at 8 k-points): 38 s on 16 vCPUs (AMD EPYC)."]}}